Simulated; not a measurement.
{"formula": "TaMnGaC", "space_group": "P6_3mc", "property": "electric field gradients and quadrupole couplings", "method": {"name": "r²SCAN", "program": "dft", "known_error": "In our tests on 74 crystals, none a known magnet or with a U, 83 quadrupole couplings lay typically 10% from the measured ones, but small ones can be far off, and in four salts with nearly degenerate d orbitals Fe's Mössbauer splittings were mostly 1.6 to 3 times too large."}, "notes": ["The gradients are for atoms at rest. Vzz is the tensor's principal value of largest size. A coupling is the size of eQVzz/h, for the isotope's tabulated quadrupole moment Q (Stone, IAEA, INDC(NDS)-0833, 2021).", "Spin–orbit coupling is left out, which can move the gradients at and beside Ta. In our tests it moved some heavy elements' by next to nothing, and Bi's in Bi₂Se₃ by over half.", "The gradients are those of the magnetic state, whose order, uneven filling of the orbitals or slight distortion can give a site a gradient or an asymmetry that the structure's symmetry forbids. Where it makes a site's atoms differ, the largest is given. An NQR line leaves out the hyperfine field of that order, which would split it.", "The remaining notes are on the crystal's structure and ground state.", "r²SCAN can give a metal moments that are too large, or that the real one lacks, and can choose the wrong order."], "caution": "Some of these results are doubtful; see the notes after them.", "values": {"sites": {"Ta": {"Vzz_1e21_V_per_m2": 12.1, "asymmetry": 0.0, "isotope": "181Ta", "quadrupole_coupling_size_MHz": 924, "highest_NQR_line_MHz": 198}, "Mn": {"Vzz_1e21_V_per_m2": 0.41, "asymmetry": 0.0, "isotope": "55Mn", "quadrupole_coupling_size_MHz": 3.25, "highest_NQR_line_MHz": 0.975}, "Ga": {"Vzz_1e21_V_per_m2": -11.3, "asymmetry": 0.0, "Vzz_axis": "along c", "isotope": "69Ga", "quadrupole_coupling_size_MHz": 46.8, "highest_NQR_line_MHz": 23.4}, "C": {"Vzz_1e21_V_per_m2": 0.89, "asymmetry": 0.0}}}, "structure": {"cell": {"a": 3.093, "c": 12.781}, "sites": [["Ta", "2b", "1/3", "2/3", 0], ["Mn", "2b", "1/3", "2/3", 0.324], ["Ga", "2b", "1/3", "2/3", 0.6703], ["C", "2a", 0, 0, 0.4084]], "relaxed_in": "r²SCAN", "starting_structure": "a calculated one from the Open Quantum Materials Database"}, "ground_state": {"method": "r²SCAN", "program": "dft", "energy_above_hull_meV_per_atom": 141, "magnetic_order": "antiferromagnetic"}, "notes_on_the_results": {"notes": ["By Löwdin's projections, Ga's p orbital along the axis of Vzz holds 1.00 electrons, and the two across it 0.69 each on average. These counts move charge from anions to cations, so they compare only between sites with like neighbours, and to about 0.03 electron. In our tests such counts followed large changes of a gradient, but not always those of about 10%.", "At Ta, Mn and C, a coarser mesh of k-points may change the gradient by up to a quarter, or by 0.04 × 10²¹ V/m² where it is small."]}, "run_times": {"this_property": ["r²SCAN single point with electric field gradients, 2 runs (8 atoms, spin-polarised): 75 s (2,205 k-points) and 2.2 min (4,732 k-points) on 16 vCPUs (Intel Xeon).", "r²SCAN single point (8 atoms, 1,024 k-points, spin-polarised): 31 s on 16 vCPUs (Intel Xeon).", "Together these used 63 vCPU-minutes."]}}